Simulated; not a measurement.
{"formula": "CrO2", "space_group": "P4_2/mnm", "property": "sound speeds, the Debye temperature, and rough estimates of the thermal conductivity", "method": {"name": "Christoffel's equation for sound, starting from the crystal as relaxed in rev-vdW-DF2", "program": "VASP 6.6.1", "run_in": "rev-vdW-DF2", "by_quantity": ["Debye temperature, longitudinal speed of sound, transverse speed of sound: rev-vdW-DF2, from the elastic constants"], "in_general": "The elastic constants, from strained cells in the ground state's own method, give the speeds and the Debye temperature. Cahill's model gives the conductivity of a glass, and Slack's formula a rough one for the crystal, with no scattering calculated and the anharmonicity guessed from Poisson's ratio. In our test on 51 measured crystals, with r²SCAN's elastic constants, Slack's was typically off by a factor of 2.6, either way. The ground state's own program gives the stresses. Our own scripts fit the elastic constants to them, and apply the published formulas.", "caveats": ["The ground state's runs didn't search the filling of the open d or f shell, so a state of lower energy, perhaps with a gap, may have been missed."]}, "values": {"longitudinal_sound_speed_of_a_polycrystal_in_km/s": 9.0, "shear_sound_speed_of_a_polycrystal_in_km/s": 4.84, "Debye_mean_of_the_sound_speeds_in_km/s": 5.3, "highest_sound_speed_in_any_direction_in_km/s": 10.05, "lowest_sound_speed_in_any_direction_in_km/s": 2.78, "acoustic_impedance_of_a_polycrystal_in_MRayl": 44.2, "Debye_temperature_from_the_elastic_constants_in_K": 746, "least_lattice_thermal_conductivity_at_300_K_by_Cahill's_model_in_W/(m_K)": 1.59, "lattice_thermal_conductivity_at_300_K_by_Slack's_formula_in_W/(m_K)": null}, "structure": {"cell": {"a": 4.418, "c": 2.91}, "sites": [["Cr", "2a", 0, 0, 0], ["O", "4f", 0.3032, 0.3032, 0]], "relaxed_in": "rev-vdW-DF2", "starting_structure": "a measured one from the Crystallography Open Database"}, "notes_on_the_results": {"notes": ["Sound, from the elastic constants by VASP's rev-vdW-DF2: in a polycrystal 9.00 km/s lengthwise and 4.84 in shear, from a bulk modulus of 245 GPa, a shear modulus of 115 GPa and a density of 4.91 g/cm³. Its acoustic impedance is 44.2 MRayl.", "The three waves' speeds in km/s are 7.84, 6.88 and 5.28 along a; 9.91, 5.28 and 5.28 along c. Over all directions they range from 2.78 to 10.05.", "Debye temperature: 746 K, from a mean speed of 5.30 km/s, which is over the single crystal's directions and weights the slowest waves most.", "Cahill's model gives 1.59 W/(m K) at 300 K for the conductivity that its lattice would have as a glass, which is roughly the least that it could have.", "In rev-vdW-DF2 it is a metal, whose electrons carry and scatter heat, so Slack's estimate is left out."]}, "run_times": {"this_calculation": ["The learned potential PET-OMat, finite-difference Hessian to precondition DFT's relaxation, 5 runs (6 atoms): 5 to 6 s each on 4 vCPUs (AMD EPYC), summing to 29 s.", "VASP, rev-vdW-DF2 relaxation in a fixed cell for the elastic constants, 5 runs (6 atoms, 5,175 k-points, spin-polarised): from 5.1 min (2 steps) to 72 min (4 steps) on 16 vCPUs, summing to 2.9 h.", "Together these used 47 vCPU-hours."]}}